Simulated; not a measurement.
{"material": "amorphous W₇₇Zr₁₃B₁₀", "nominal_atomic_percent": {"B": 10.0, "W": 77.0, "Zr": 13.0}, "how_its_cells_were_made": "The learned potential PET-MAD-S 1.6 cooled 6 melts of about 100 atoms (starting temperature 4500 K) at 120 K/ps, with its pressure corrected to DFT's, to 45% of their starting temperature, and then to 300 K in a few ps. VASP, in r²SCAN at one k-point, without spin, then relaxed each glass's atoms and volume at 0 K. So fast a quench leaves more disorder than a real glass has, and the composition may really crystallise or unmix.", "cell": "Number 2 of 6. One cell's values scatter about the glass's.", "atoms_in_the_cell": {"B": 10, "W": 77, "Zr": 13}, "structure": {"method": "A learned potential's quench, relaxed in r²SCAN by VASP.", "cubic_cell_side_angstrom": 11.778, "positions_angstrom": {"B": [[1.82, 1.71, 0.69], [7.68, 10.44, 9.48], [11.07, 2.12, 5.51], [2.78, 5.17, 10.97], [4.87, 9.06, 7.1], [1.43, 8.16, 9.98], [2.05, 7.53, 4.68], [2.04, 10.66, 6.8], [5.79, 3.05, 10.64], [7.38, 4.44, 3.05]], "W": [[6.05, 1.69, 0.55], [11.14, 4.61, 2.47], [2.42, 6.33, 8.81], [5.97, 11.47, 2.11], [1.94, 5.72, 2.94], [9.86, 2.21, 10.64], [10.67, 4.71, 11.53], [11.25, 8.71, 11.43], [3.97, 7.31, 3.57], [5.69, 10.67, 8.57], [1.97, 9.71, 11.56], [10.04, 10.22, 6.26], [7.04, 8.59, 10.35], [10.97, 10.36, 1.82], [3.86, 5.72, 1.19], [4.32, 10.09, 10.64], [8.04, 8.41, 4.64], [0.9, 10.26, 4.56], [9.17, 6.97, 10.86], [6.69, 2.3, 3.43], [10.25, 4.26, 5.79], [4.81, 1.08, 9.73], [4.71, 5.0, 7.16], [7.77, 4.16, 10.7], [9.66, 8.98, 8.79], [4.51, 2.67, 5.52], [0.56, 5.29, 7.02], [6.03, 4.21, 1.13], [10.47, 8.85, 4.0], [8.37, 11.47, 7.73], [6.59, 10.98, 11.48], [6.46, 1.23, 6.66], [3.92, 0.16, 6.95], [4.8, 5.02, 10.0], [9.07, 6.12, 3.91], [3.64, 0.27, 0.46], [5.1, 0.19, 4.43], [10.63, 0.46, 8.83], [6.41, 6.63, 2.65], [5.81, 9.29, 3.52], [0.12, 11.73, 11.5], [11.46, 2.72, 7.74], [5.14, 7.57, 8.76], [0.88, 4.55, 9.77], [11.42, 6.95, 9.26], [3.47, 2.86, 11.16], [2.95, 9.3, 8.52], [3.52, 7.45, 10.96], [6.25, 10.3, 5.92], [0.39, 0.37, 6.49], [7.49, 1.12, 9.89], [11.05, 0.42, 3.93], [1.49, 3.98, 0.85], [10.03, 4.83, 8.83], [0.02, 6.39, 4.56], [5.97, 3.16, 8.36], [0.66, 2.23, 10.51], [8.66, 2.76, 8.12], [9.46, 10.71, 10.73], [3.46, 9.59, 5.29], [3.33, 7.36, 6.61], [0.27, 9.99, 9.04], [9.55, 2.67, 3.72], [11.34, 2.08, 1.43], [7.49, 8.77, 7.5], [2.48, 0.57, 4.81], [3.53, 10.45, 2.7], [8.57, 5.68, 1.35], [10.81, 7.17, 1.8], [9.08, 1.39, 5.95], [1.09, 6.54, 0.05], [2.77, 5.17, 5.42], [8.63, 3.16, 1.28], [6.39, 6.53, 11.57], [5.06, 4.65, 3.83], [1.42, 0.15, 2.28], [5.05, 8.57, 1.04]], "Zr": [[9.73, 7.07, 6.56], [8.23, 11.24, 4.05], [0.7, 8.43, 6.69], [3.71, 2.38, 2.43], [7.34, 4.12, 5.65], [1.52, 8.51, 2.35], [2.71, 3.06, 7.91], [8.23, 8.88, 1.46], [8.84, 0.46, 1.23], [7.4, 5.95, 8.5], [1.07, 3.13, 4.41], [2.17, 0.16, 9.26], [5.92, 7.14, 5.73]]}}, "density": {"method": "The volume that VASP's r²SCAN gave after the learned potential's quench.", "known_error": "Against 31 measured amorphous metals it was 3% high on average, and its root-mean-square error in a change was 9%.", "g_per_cm3": 15.7}, "resistivity": {"method": "Calculated by the Kubo–Greenwood formula, in r²SCAN without spin, by our plane-wave PAW DFT code, at 500 eV on a shifted 3×3×3 mesh. The formula's delta function is broadened to a half-width of 0.1 eV at 1/e of its height. The conductivity is averaged over the axes. The structure is VASP's relaxed one, with no thermal motion, so the temperature enters only by the Fermi function. Spin–orbit coupling, localisation beyond the cell, and a real sample's impurities, voids and surfaces are left out.", "known_error": "It narrowly missed our bar on 93 measured amorphous metals with under 40% of Mn, Fe and Co. It was about 10% low on average, and the root-mean-square error of the logarithm was 26% (32% among films), against 53% for one constant. By a split made afterwards, the 71 that are based on transition metals give 21% against 28%, with 83% of clearly different pairs in the right order, where our bar is 85%. All ten that measure over 300 µΩ cm came out at 0.4 to 0.7 of that. Only one of the 93 held nitrogen, and none was a boride or phosphide of an early transition metal.", "at_300_k_microohm_cm": 151.0, "at_other_broadenings_microohm_cm": {"0.05 eV": 156.0, "0.2 eV": 152.0, "0.4 eV": 146.0}, "notes_on_the_results": {"cautions": ["Among the checked alloys that were calculated at 100 to 200 µΩ cm, one constant did as well as this method (22%), so a small difference from another such alloy may not be real."]}}, "density_of_states": {"method": "Our sums over the same levels, in r²SCAN without spin, by our plane-wave PAW DFT code, each broadened by exp(−x²/s²) with s = 0.15 eV, and counting both spins.", "known_error": "It wasn't checked against measurements. A measured Sommerfeld coefficient is larger than the bare one, by the electrons' coupling to vibrations and spins.", "at_the_fermi_level_per_ev_and_atom": 0.66}, "run_times": ["r²SCAN ground state and Kubo–Greenwood sums in our DFT code (100 atoms): 312 s on 16 vCPUs (AMD EPYC)."]}